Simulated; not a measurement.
{"material": "I4/mcm Nb₅Ge₃(101) on P4₂/mnm TaO₂(100)", "family": "joints between two conductors", "design": {"substrate": "TaO2", "film": "Nb5Ge3", "fit": 1}, "method": "One abrupt interface between two stoichiometric slabs in vacuum, at 0 K, with the film strained to the substrate. Indices are on the axes of each space group's standard setting. Each crystal was relaxed beforehand in r²SCAN+rVV10 in VASP. The learned potential PET-MAD ranked its faces and endings, and with D3 chose the arrangement, and but for magnetic metals and some other magnets set the film's thinning and inner displacements and each slab's far face, which DFT holds as they are. r²SCAN+rVV10 in our DFT code (PAW, 480 eV, dipole correction) relaxed up to 6 Å on each side of the interface, and the same atoms of each slab alone, for up to three pairs of endings. The values are those of the pair with the highest work of separation less the cost of its two cuts, which is the potential's less what the bare slabs gain in DFT.", "check_against_measurements": {"summary": "The works were compared with published values for 30 pairs. The 6 pairs of solid elements, whose values rest on estimated surface energies, were 0.27 J/m² off (root mean square), but the 24 of a metal on a carbide, nitride or boride, mostly measured as liquid drops and then raised by 28% (the median by which the solid metals' calculated surface energies exceed their liquids' measured surface tensions), were 1.3 J/m² too high on average, and their differences hardly beat predicting none (1.15 against 1.26 J/m²). The work functions of 41 faces, nearly all of elements, were 0.31 eV off, and 0.11 eV too low on average. Works between other compounds, and the distance, are unchecked. About a fifth of the library was added after this comparison: most of its magnets, ordered alloys and semimetals, every crystal of over 24 atoms, and those with Pr, Nd or a noble gas.", "properties": {"work of separation": {"bar": "missed, with an error in a change of 1.18 J/m², against a bar of 0.45 and 1.44 for predicting no change", "least_change_taken_as_resolved": "1.45 J/m²"}, "contact potential": {"bar": "missed, with an error in a change of 0.41 eV, against a bar of 0.30 and 0.82 for predicting no change", "least_change_taken_as_resolved": "0.45 eV"}}}, "warnings": ["Nothing tests how far the two crystals would react in time, or whether this interface could be grown. Other faces, endings or oxygen contents can give very different values."], "caution": "Some of these results are doubtful; see the notes after them.", "substrate": {"formula": "TaO2", "space_group": "P4_2/mnm", "lattice_lengths_A": [4.948, 4.948, 2.853], "face": "(100)", "cells_in_the_ending": 1, "outer_planes_before_relaxing": "O, Ta at 1.1 Å, O at 2.1 Å, O at 2.5 Å", "on_the_relaxed_bare_face": "each element's outermost atom lies at a depth of 0.0 Å for O and 1.3 Å for Ta", "bare_work_function_eV": 4.6}, "film": {"formula": "Nb5Ge3", "space_group": "I4/mcm", "lattice_lengths_A": [10.162, 10.162, 5.123], "face": "(101)", "cells_in_the_ending": 1, "outer_planes_before_relaxing": "Nb, Nb at 0.7 Å, NbGe at 1.2 Å, Nb₂Ge at 1.5 Å", "on_the_relaxed_bare_face": "each element's outermost atom lies at a depth of 0.0 Å for Nb and 0.7 Å for Ge", "note": "The lattice lengths are the unstrained crystal's, and the bare levels the strained film's.", "bare_work_function_eV": 3.74}, "fit": "1 cell of Nb₅Ge₃(101) on 4 of TaO₂(100), with [1-1-1] along [01-2], in 56.5 Å² and 108 atoms; the film is strained by +0.3% and −2.6% in the plane and +1.0% along its normal", "values": {"work_of_separation_J_per_m2": 2.46, "shortest_distance_across_A": 1.99, "contact_potential_eV": -0.87}, "standard_errors": {}, "definitions": {"work_of_separation_J_per_m2": "The energy to part the interface into two relaxed slabs, with the film still strained.", "shortest_distance_across_A": "The shortest distance between an atom of the substrate and one of the film.", "contact_potential_eV": "The film's work function less the substrate's, on the bare faces that join."}, "search": ["the learned potential PET-MAD, with D3's dispersion, relaxed 48 placings of 3 pairs of endings, and has a work of separation of 2.52 J/m² for this one", "TaO₂ ends, before relaxing and in one cell of its face, in O, Ta at 1.1 Å, O at 2.1 Å, O at 2.5 Å", "Nb₅Ge₃ ends, before relaxing and in one cell of its face, in Nb, Nb at 0.7 Å, NbGe at 1.2 Å, Nb₂Ge at 1.5 Å"], "other_endings": ["in the same DFT with Nb₅Ge₃ ending in Nb, NbGe at 0.5 Å, Nb₂Ge at 0.8 Å, Ge at 1.2 Å, which ranks 0.26 J/m² behind: contact potential −0.54 eV and work of separation 2.09 J/m², with a bare work function of 4.06 eV for Nb₅Ge₃ and Nb–O nearest across (its joined cell's furthest atom, of O, moved 1.35 Å; less sure, for a rearranged joined cell)", "in the same DFT with Nb₅Ge₃ ending in NbGe, Nb₂Ge at 0.4 Å, Ge at 0.8 Å, Nb at 1.2 Å, which ranks 0.43 J/m² behind: contact potential −0.56 eV and work of separation 2.02 J/m², with a bare work function of 4.05 eV for Nb₅Ge₃ and Nb–O nearest across (its joined cell's furthest atom, of O, moved 1.06 Å)"], "bonding": "shortest distance across 1.99 Å (Nb–O, the film's atom first); contacts within 1.17 times their covalent radii and 0.7 Å of both atoms' shortest: Nb–O 10.6 per nm² at 1.99–2.23 Å, Ge–Ta 5.3 per nm² at 2.76–2.88 Å, Nb–Ta 3.5 per nm² at 2.84–2.88 Å", "structure": {"cell_A": [[5.707, 4.948, 0.0], [-5.707, 4.948, 0.0], [0.0, 0.0, 40.32]], "symbols": "O Ta O O Ta O O Ta O O Ta O O Ta O O Ta O O Ta O O Ta O O Ta O O Ta O O Ta O O Ta O O Ta O O Ta O O Ta O O Ta O O Ta O O Ta O O Ta O O Ta O Ge Nb Nb Ge Nb Ge Nb Nb Ge Nb Nb Ge Nb Ge Nb Nb Ge Nb Nb Ge Nb Ge Nb Nb Ge Nb Nb Ge Nb Ge Nb Nb Ge Nb Nb Ge Nb Ge Nb Nb Ge Nb Nb Ge Nb Ge Nb Nb", "substrate_atoms": 60, "positions_from_the_learned_potential_A": [[-1.42, 5.33, 7.41], [-2.85, 4.9, 8.65], [-1.42, 8.56, 9.34], [-2.86, 6.23, 10.0], [-1.43, 7.4, 11.03], [2.85, 3.62, 12.0], [-1.43, 6.05, 12.45], [-2.85, 4.95, 13.49], [4.29, 3.8, 14.43], [-2.83, 6.37, 14.93], [-1.5, 7.49, 16.07], [2.69, 3.9, 16.52], [-1.48, 5.93, 17.32], [-2.9, 4.95, 18.54], [-1.49, 8.31, 18.17], [-4.28, 5.33, 7.41], [0.0, 9.84, 8.65], [1.43, 3.62, 9.34], [-0.0, 1.28, 10.0], [1.43, 2.45, 11.03], [-0.0, 3.62, 12.0], [-4.28, 6.05, 12.45], [0.0, 0.0, 13.49], [1.39, 3.77, 14.34], [0.02, 1.41, 14.92], [1.45, 2.48, 15.96], [-0.04, 3.58, 16.78], [-4.28, 6.16, 17.51], [0.02, 9.79, 18.3], [1.47, 3.81, 18.94], [1.43, 5.33, 7.41], [0.0, 4.9, 8.65], [1.43, 8.56, 9.34], [-0.0, 6.23, 10.0], [1.43, 7.4, 11.03], [-0.0, 8.56, 12.0], [1.42, 6.05, 12.45], [0.0, 4.95, 13.49], [-4.24, 3.78, 14.4], [-0.05, 6.38, 14.97], [1.5, 7.39, 15.96], [0.17, 8.7, 16.63], [1.4, 6.08, 17.5], [-0.07, 4.92, 18.42], [1.43, 8.41, 19.16], [4.28, 5.33, 7.41], [2.86, 4.9, 8.65], [-1.42, 3.62, 9.34], [2.85, 6.23, 10.0], [-1.43, 2.45, 11.03], [-2.86, 3.62, 12.0], [4.28, 6.05, 12.45], [2.85, 4.95, 13.49], [-1.43, 3.81, 14.43], [2.85, 6.31, 14.88], [-1.51, 2.5, 15.94], [-2.86, 3.62, 16.94], [4.38, 6.05, 17.32], [2.97, 4.95, 18.36], [-1.41, 3.57, 19.17], [0.79, 8.31, 32.91], [1.3, 5.74, 32.56], [4.43, 4.96, 32.63], [-1.29, 4.89, 32.7], [-3.89, 5.66, 32.3], [2.29, 3.3, 32.15], [-2.57, 2.69, 31.77], [-1.1, 7.18, 31.26], [-0.33, 1.63, 30.68], [0.23, 4.2, 30.47], [3.34, 4.95, 30.34], [-2.32, 4.95, 30.32], [0.76, 9.16, 30.16], [1.2, 6.59, 29.89], [2.07, 2.2, 29.56], [-2.28, 2.75, 28.81], [-1.46, 8.26, 28.4], [-0.94, 5.71, 28.16], [2.17, 4.95, 28.02], [-3.53, 4.97, 28.01], [-0.43, 0.76, 27.89], [0.08, 3.33, 27.63], [0.89, 7.7, 27.22], [2.28, 2.22, 26.52], [3.09, 6.6, 26.1], [-2.1, 4.21, 25.85], [1.01, 4.96, 25.71], [-4.7, 4.96, 25.71], [4.12, 4.21, 25.58], [-1.08, 6.59, 25.33], [-0.28, 2.21, 24.92], [1.13, 7.7, 24.25], [1.91, 3.33, 23.8], [-3.26, 5.71, 23.55], [-0.22, 4.92, 23.42], [5.55, 4.95, 23.4], [3.0, 5.7, 23.25], [-2.29, 3.32, 22.97], [-1.45, 7.76, 22.63], [-0.04, 2.19, 22.0], [0.83, 6.58, 21.74], [-4.55, 4.26, 21.18], [-1.36, 4.89, 20.94], [4.36, 5.1, 20.74], [1.77, 4.24, 20.96], [-3.39, 6.61, 20.79], [-2.68, 2.34, 20.33], [-0.97, 7.47, 19.93]], "relaxed_positions_A": [[-1.42, 5.33, 7.41], [-2.85, 4.9, 8.65], [-1.42, 8.56, 9.34], [-2.86, 6.23, 10.0], [-1.43, 7.4, 11.03], [2.85, 3.62, 12.0], [-1.43, 6.05, 12.45], [-2.85, 4.95, 13.49], [4.29, 3.83, 14.45], [-2.82, 6.39, 14.94], [-1.42, 7.45, 16.08], [2.74, 3.77, 16.57], [-1.46, 5.9, 17.33], [-2.97, 4.95, 18.56], [-1.44, 8.28, 18.26], [-4.28, 5.33, 7.41], [0.0, 9.84, 8.65], [1.43, 3.62, 9.34], [-0.0, 1.28, 10.0], [1.43, 2.45, 11.03], [-0.0, 3.62, 12.0], [-4.28, 6.05, 12.45], [0.0, 0.0, 13.49], [1.39, 3.81, 14.39], [0.02, 1.38, 14.91], [1.4, 2.47, 15.96], [-0.04, 3.55, 16.88], [-4.27, 6.16, 17.5], [0.06, 9.81, 18.39], [1.46, 3.86, 18.99], [1.43, 5.33, 7.41], [0.0, 4.9, 8.65], [1.43, 8.56, 9.34], [-0.0, 6.23, 10.0], [1.43, 7.4, 11.03], [-0.0, 8.56, 12.0], [1.42, 6.05, 12.45], [0.0, 4.95, 13.49], [-4.25, 3.81, 14.43], [-0.05, 6.36, 14.95], [1.47, 7.38, 16.0], [0.16, 8.71, 16.68], [1.4, 6.04, 17.49], [-0.08, 4.91, 18.46], [1.5, 8.37, 19.18], [4.28, 5.33, 7.41], [2.86, 4.9, 8.65], [-1.42, 3.62, 9.34], [2.85, 6.23, 10.0], [-1.43, 2.45, 11.03], [-2.86, 3.62, 12.0], [4.28, 6.05, 12.45], [2.85, 4.95, 13.49], [-1.42, 3.84, 14.46], [2.83, 6.31, 14.9], [-1.47, 2.48, 15.95], [-2.86, 3.57, 16.95], [4.37, 6.02, 17.31], [3.02, 4.91, 18.39], [-1.44, 3.6, 19.17], [0.72, 8.28, 32.96], [1.24, 5.71, 32.62], [4.37, 4.93, 32.69], [-1.35, 4.85, 32.75], [-3.95, 5.63, 32.36], [2.23, 3.27, 32.21], [-2.63, 2.65, 31.82], [-1.16, 7.15, 31.31], [-0.39, 1.6, 30.73], [0.16, 4.16, 30.52], [3.28, 4.92, 30.4], [-2.38, 4.92, 30.38], [0.69, 9.13, 30.21], [1.14, 6.55, 29.94], [2.0, 2.16, 29.61], [-2.34, 2.72, 28.87], [-1.52, 8.23, 28.46], [-1.0, 5.67, 28.22], [2.11, 4.92, 28.08], [-3.6, 4.94, 28.07], [-0.5, 0.73, 27.94], [0.02, 3.29, 27.69], [0.83, 7.67, 27.27], [2.22, 2.19, 26.57], [3.03, 6.56, 26.16], [-2.17, 4.18, 25.9], [0.94, 4.93, 25.77], [-4.76, 4.93, 25.77], [4.06, 4.18, 25.63], [-1.13, 6.55, 25.37], [-0.34, 2.18, 24.96], [1.09, 7.68, 24.31], [1.86, 3.3, 23.88], [-3.3, 5.67, 23.63], [-0.25, 4.88, 23.44], [5.5, 4.92, 23.44], [2.94, 5.66, 23.29], [-2.32, 3.29, 23.03], [-1.5, 7.71, 22.71], [-0.11, 2.17, 22.03], [0.78, 6.55, 21.74], [-4.56, 4.17, 21.23], [-1.4, 4.87, 20.97], [4.34, 5.06, 20.8], [1.8, 4.2, 21.05], [-3.45, 6.55, 20.91], [-2.69, 2.31, 20.38], [-1.14, 7.45, 20.04]], "largest_force_eV_per_A": 0.073}, "notes_on_the_results": {"warnings": ["The joined cell has rearranged, moving an atom of O in TaO₂ by 1.4 Å, and another search could end elsewhere."]}, "run_times": ["structure search with the learned potential PET-MAD and D3 (108 atoms): 231 s on 16 vCPUs (AMD EPYC).", "r²SCAN+rVV10 relaxation of a slab in our DFT code, 7 runs (48 to 108 atoms): 52 to 368 s each on 16 vCPUs (AMD EPYC, Intel Xeon).", "r²SCAN+rVV10 single point of a slab in our DFT code, 7 runs (48 to 108 atoms): 25 to 256 s each on 16 vCPUs (AMD EPYC, Intel Xeon)."]}